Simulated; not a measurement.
{"material": "amorphous La₀.₇Mg₀.₃O₁.₃₅ on GaN", "family": "amorphous insulators on GaN and silicon carbide", "design": {"channel": "GaN", "host": "La", "guest": "Mg", "share": 0.3, "nitrogen": 0}, "what": "one cell of amorphous La₀.₇Mg₀.₃O₁.₃₅", "formula": "La30Mg13O58", "method": "Quenched from the melt with the learned potential PET-MAD, which also gave the vibrations, and relaxed with its cell in r²SCAN (our DFT code). The gap with vibrations is from one snapshot, so its difference from the gap at rest is noisy. A gap is at Γ. It passes over one filled level for every 20 anions, and up to as many empty ones that are spread over fewer than ten atoms. The optical permittivity is from r²SCAN in VASP.", "check_against_measurements": {"summary": "Barriers for holes were compared with 18 photoemission values from three groups, mostly of simple oxides on GaN. A change of insulator within one group's values was 0.63 eV off, against 1.03 eV for predicting no change, but among the metal oxides alone it was hardly better than predicting no change. Barriers for electrons failed the same check (1.6 eV off, no better than no change), and oxynitrides, the interface's own dipole and the other properties are unchecked.", "properties": {"barrier for holes": {"bar": "missed, with an error in a change of 0.63 eV, where 0.5 was allowed and predicting no change gives 1.03", "least_change_taken_as_resolved": "0.65 eV"}}, "failed": {"barrier for electrons": "an error in a change of 1.63 eV, against a bar of 0.50 and 1.60 for predicting no change"}}, "known_limit": "Against 12 measured cases on GaN and SiC, ten of this method's conduction edges were within about 0.8 eV, as often high as low. MgO's was about 3 eV too low, and that of an oxide of Al and Ti 1.5 eV too high. So a change in the barrier for electrons between insulators was no better than predicting none.", "caveats": ["By our own rule, a cell is partly crystallised if its cations' strongest Bragg peak is over half a perfect crystal's. Glassy ones have 0.15 to 0.4 of it, and some lie between.", "The hybrid's gaps of these glasses can miss those of real films by about 2 eV either way. Silica's is 9.9 eV against a measured 8.9 (Afanas'ev and Stesmans, 2000), and MgO's barriers on GaN are 2.3 eV for holes and 0.1 for electrons, against a measured 1.2 and 2.8 (Supardan and colleagues, 2019)."], "quench_ps": 13.8, "partly_crystallised": false, "density_g_cm3": 5.367, "optical_permittivity_zz": 3.853, "gap_ev": {"r2scan": 3.357, "hse06": 4.308, "dielectric_dependent_pbe0": 5.122, "dielectric_dependent_pbe0_with_vibrations": 5.119}, "cations": {"La": {"anions_around": 6.467, "median_bond_angstrom": 2.464}, "Mg": {"anions_around": 4.231, "median_bond_angstrom": 1.985}}, "largest_force_left_ev_angstrom": 0.02, "structure_from_learned_potential": {"lattice_angstrom": [[11.878, 0.0, 0.0], [0.0, 11.878, 0.0], [0.0, 0.0, 11.878]], "sites_fractional": [["O", 0.5867, 0.3106, 0.5847], ["O", 0.1496, 0.006, 0.6162], ["Mg", 0.6821, 0.4175, 0.6686], ["O", 0.9013, 0.2941, 0.4667], ["La", 0.8097, 0.4304, 0.3525], ["La", 0.3389, 0.7078, 0.0327], ["O", 0.9751, 0.2269, 0.2397], ["La", 0.1111, 0.378, 0.3409], ["O", 0.1726, 0.7532, 0.8902], ["O", 0.2191, 0.6446, 0.2087], ["La", 0.5948, 0.8978, 0.0765], ["O", 0.3259, 0.2431, 0.9935], ["Mg", 0.4911, 0.1853, 0.6102], ["Mg", 0.4369, 0.7236, 0.5622], ["O", 0.4227, 0.5892, 0.8789], ["La", 0.5784, 0.7076, 0.3069], ["La", 0.6342, 0.9075, 0.5407], ["La", 0.0005, 0.6748, 0.3686], ["O", 0.6247, 0.4447, 0.8177], ["La", 0.7573, 0.1947, 0.5804], ["O", 0.4835, 0.1049, 0.1416], ["Mg", 0.1842, 0.8013, 0.2454], ["Mg", 0.9222, 0.1579, 0.3761], ["La", 0.9636, 0.7074, 0.8016], ["O", 0.7112, 0.8012, 0.9443], ["O", 0.532, 0.3582, 0.0602], ["O", 0.1235, 0.0795, 0.0551], ["O", 0.3135, 0.4134, 0.3454], ["O", 0.6011, 0.7174, 0.5284], ["O", 0.4551, 0.8734, 0.6428], ["Mg", 0.9015, 0.2906, 0.1061], ["O", 0.2814, 0.0263, 0.8295], ["O", 0.7431, 0.782, 0.1921], ["La", 0.2303, 0.865, 0.735], ["O", 0.755, 0.335, 0.1674], ["O", 0.0107, 0.0236, 0.4077], ["O", 0.9165, 0.5445, 0.4908], ["O", 0.5007, 0.7273, 0.1336], ["O", 0.1674, 0.2977, 0.5195], ["O", 0.6285, 0.039, 0.9241], ["Mg", 0.1201, 0.1751, 0.186], ["La", 0.9597, 0.9381, 0.5824], ["La", 0.5152, 0.4418, 0.44], ["La", 0.0126, 0.3983, 0.6182], ["O", 0.8575, 0.8057, 0.4411], ["O", 0.4821, 0.2638, 0.3549], ["O", 0.6944, 0.4893, 0.5184], ["La", 0.7868, 0.9571, 0.8325], ["O", 0.6245, 0.5076, 0.2866], ["La", 0.583, 0.0991, 0.3096], ["La", 0.1498, 0.3212, 0.9475], ["O", 0.3543, 0.1382, 0.5325], ["O", 0.2441, 0.8726, 0.113], ["O", 0.017, 0.8204, 0.2118], ["O", 0.2714, 0.374, 0.7829], ["O", 0.9707, 0.9036, 0.8525], ["O", 0.8299, 0.3388, 0.7117], ["O", 0.9685, 0.5114, 0.2622], ["La", 0.3188, 0.0417, 0.0281], ["La", 0.3742, 0.3046, 0.1757], ["O", 0.2981, 0.6912, 0.6439], ["O", 0.9451, 0.6888, 0.9979], ["O", 0.0592, 0.2593, 0.7697], ["La", 0.4819, 0.0026, 0.7925], ["O", 0.8366, 0.2309, 0.95], ["O", 0.977, 0.4074, 0.0156], ["Mg", 0.2847, 0.5784, 0.3471], ["O", 0.1701, 0.3372, 0.1558], ["La", 0.0635, 0.8883, 0.0235], ["Mg", 0.3165, 0.2564, 0.4248], ["O", 0.0634, 0.7723, 0.6339], ["Mg", 0.9092, 0.2095, 0.8015], ["O", 0.1489, 0.5709, 0.4439], ["O", 0.5785, 0.9087, 0.349], ["Mg", 0.7922, 0.7034, 0.0562], ["La", 0.6615, 0.1933, 0.0426], ["O", 0.436, 0.8796, 0.9528], ["O", 0.435, 0.1947, 0.7619], ["La", 0.234, 0.1862, 0.6944], ["O", 0.6089, 0.0716, 0.6396], ["La", 0.4489, 0.3594, 0.8706], ["O", 0.2135, 0.5116, 0.9789], ["O", 0.4215, 0.6316, 0.4176], ["O", 0.7874, 0.6044, 0.7662], ["O", 0.7869, 0.8496, 0.6707], ["O", 0.2384, 0.1687, 0.3027], ["La", 0.7806, 0.6579, 0.5753], ["La", 0.2383, 0.5644, 0.7907], ["La", 0.0683, 0.5649, 0.0912], ["La", 0.2082, 0.0158, 0.4324], ["O", 0.7145, 0.5607, 0.018], ["La", 0.8327, 0.4474, 0.8894], ["Mg", 0.6459, 0.4563, 0.1287], ["O", 0.8671, 0.0871, 0.6999], ["O", 0.034, 0.5248, 0.7714], ["O", 0.1851, 0.8161, 0.4084], ["Mg", 0.1814, 0.7048, 0.5338], ["La", 0.6083, 0.639, 0.8677], ["O", 0.7717, 0.0773, 0.4178], ["La", 0.846, 0.9216, 0.2801], ["O", 0.717, 0.0455, 0.1682]]}, "structure_after_r2scan": {"lattice_angstrom": [[12.162, 0.047, 0.002], [0.047, 11.736, -0.154], [0.002, -0.154, 11.731]], "sites_fractional": [["O", 0.5414, 0.3593, 0.6387], ["O", 0.1365, 0.0094, 0.6156], ["Mg", 0.6832, 0.4301, 0.6997], ["O", 0.9031, 0.2936, 0.4709], ["La", 0.822, 0.4257, 0.3434], ["La", 0.3376, 0.7086, 0.03], ["O", 0.9782, 0.2307, 0.2392], ["La", 0.1177, 0.3937, 0.343], ["O", 0.167, 0.752, 0.9058], ["O", 0.2329, 0.6436, 0.1966], ["La", 0.595, 0.8998, 0.0749], ["O", 0.3332, 0.2431, 0.9884], ["Mg", 0.4797, 0.2047, 0.589], ["Mg", 0.4431, 0.7299, 0.5632], ["O", 0.4218, 0.5838, 0.8719], ["La", 0.5806, 0.7053, 0.3], ["La", 0.6543, 0.9047, 0.546], ["La", 0.9988, 0.6855, 0.3765], ["O", 0.6322, 0.4318, 0.859], ["La", 0.7486, 0.2169, 0.5741], ["O", 0.4837, 0.1079, 0.1508], ["Mg", 0.1822, 0.7962, 0.2402], ["Mg", 0.927, 0.1595, 0.3752], ["La", 0.9473, 0.7043, 0.793], ["O", 0.7235, 0.8071, 0.9505], ["O", 0.5302, 0.357, 0.0752], ["O", 0.1276, 0.0913, 0.0496], ["O", 0.3202, 0.4146, 0.347], ["O", 0.6058, 0.6955, 0.5165], ["O", 0.4986, 0.865, 0.6461], ["Mg", 0.9058, 0.2665, 0.0945], ["O", 0.2775, 0.0219, 0.8295], ["O", 0.7412, 0.7822, 0.1973], ["La", 0.1932, 0.8686, 0.7465], ["O", 0.7652, 0.3393, 0.1427], ["O", 0.0047, 0.0178, 0.4], ["O", 0.9161, 0.5461, 0.483], ["O", 0.5089, 0.7174, 0.1146], ["O", 0.1612, 0.2999, 0.5146], ["O", 0.6235, 0.0382, 0.913], ["Mg", 0.1242, 0.1859, 0.1859], ["La", 0.9531, 0.9418, 0.5827], ["La", 0.5243, 0.4553, 0.4612], ["La", 0.0077, 0.3887, 0.6245], ["O", 0.845, 0.8115, 0.4449], ["O", 0.488, 0.2628, 0.4072], ["O", 0.7113, 0.4458, 0.5262], ["La", 0.796, 0.9667, 0.848], ["O", 0.6389, 0.5072, 0.2978], ["La", 0.5813, 0.0981, 0.3287], ["La", 0.1562, 0.3157, 0.9444], ["O", 0.3368, 0.1345, 0.531], ["O", 0.2429, 0.8809, 0.1177], ["O", 0.0186, 0.8026, 0.1955], ["O", 0.2712, 0.3724, 0.7732], ["O", 0.9855, 0.9024, 0.8445], ["O", 0.8267, 0.3369, 0.7291], ["O", 0.9752, 0.5218, 0.2588], ["La", 0.3238, 0.0438, 0.0339], ["La", 0.3761, 0.3055, 0.176], ["O", 0.2985, 0.7172, 0.6457], ["O", 0.9248, 0.6446, 0.9787], ["O", 0.0546, 0.2526, 0.7674], ["La", 0.4737, 0.9978, 0.787], ["O", 0.8413, 0.1803, 0.9531], ["O", 0.9824, 0.388, 0.0107], ["Mg", 0.293, 0.5819, 0.3398], ["O", 0.1756, 0.3453, 0.1551], ["La", 0.0704, 0.9015, 0.0264], ["Mg", 0.3128, 0.2611, 0.4278], ["O", 0.0543, 0.7688, 0.6181], ["Mg", 0.9061, 0.2054, 0.8011], ["O", 0.1555, 0.5794, 0.4333], ["O", 0.5921, 0.9056, 0.3539], ["Mg", 0.7967, 0.7043, 0.0624], ["La", 0.6573, 0.1936, 0.0436], ["O", 0.4349, 0.8856, 0.9572], ["O", 0.4335, 0.183, 0.7502], ["La", 0.2329, 0.1809, 0.6937], ["O", 0.5977, 0.0924, 0.5675], ["La", 0.4523, 0.3554, 0.8548], ["O", 0.2099, 0.5105, 0.9682], ["O", 0.4209, 0.6406, 0.4158], ["O", 0.7646, 0.5854, 0.7604], ["O", 0.7988, 0.8375, 0.6865], ["O", 0.245, 0.1684, 0.2954], ["La", 0.7755, 0.6447, 0.5724], ["La", 0.2382, 0.5642, 0.7824], ["La", 0.0701, 0.5649, 0.0857], ["La", 0.1982, 0.0209, 0.427], ["O", 0.71, 0.5677, 0.0372], ["La", 0.8282, 0.4522, 0.9161], ["Mg", 0.6449, 0.4556, 0.1355], ["O", 0.8458, 0.0875, 0.6908], ["O", 0.0419, 0.5367, 0.754], ["O", 0.1866, 0.8218, 0.4019], ["Mg", 0.1892, 0.7142, 0.5277], ["La", 0.6031, 0.6349, 0.8906], ["O", 0.7766, 0.0917, 0.4068], ["La", 0.8349, 0.9273, 0.2814], ["O", 0.7123, 0.045, 0.1671]]}, "run_times": ["r²SCAN and HSE06 on the channel's crystal in our DFT code (4 atoms): 11 s on 16 vCPUs (Intel Xeon).", "melt, quench and vibrations of the glass with PET-MAD, 6 runs (101 atoms): 1,826 to 1,907 s each on 4 vCPUs (AMD EPYC).", "r²SCAN relaxation of the glass in our DFT code, 6 runs (101 atoms): 114 to 884 s each on 16 vCPUs (AMD EPYC, Intel Xeon).", "levels of the glass in our DFT code, once with HSE06 and twice with dielectric-dependent PBE0, 6 runs (101 atoms): 288 to 979 s each on 16 vCPUs (AMD EPYC, Intel Xeon).", "melt and quench of the insulator on the channel with PET-MAD, 10 runs (278 atoms): 1,126 to 1,823 s each on 16 vCPUs (AMD EPYC, Intel Xeon).", "r²SCAN relaxation of the stack in our DFT code, 10 runs (368 atoms): 486 to 1,541 s each on 16 vCPUs (Intel Xeon)."]}